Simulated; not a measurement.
{"material": "amorphous Al₀.₈Ge₀.₂O₁.₁₆N₀.₂₉ on GaN", "family": "amorphous insulators on GaN and silicon carbide", "design": {"channel": "GaN", "host": "Al", "guest": "Ge", "share": 0.2, "nitrogen": 0.2}, "what": "band alignment of amorphous Al₀.₈Ge₀.₂O₁.₁₆N₀.₂₉ on GaN(0001)", "method": "The line-up is the mean of 10 stacks in r²SCAN, and the insulator's edges are the median of 6 vibrating cells in dielectric-dependent PBE0. All were quenched with the learned potential PET-MAD. The channel's edges are HSE06's, with spin–orbit coupling. The code is our DFT code, but for the channel's lattice and spin–orbit shift and the permittivity, which are VASP's. The interfaces are abrupt, with no interlayer. A stack has a gap if r²SCAN gives it over 0.3 eV at its one k-point. The others are averaged in, and the barriers are unsound if they are the majority. The optical permittivity is from r²SCAN in VASP.", "check_against_measurements": {"summary": "Barriers for holes were compared with 18 photoemission values from three groups, mostly of simple oxides on GaN. A change of insulator within one group's values was 0.63 eV off, against 1.03 eV for predicting no change, but among the metal oxides alone it was hardly better than predicting no change. Barriers for electrons failed the same check (1.6 eV off, no better than no change), and oxynitrides, the interface's own dipole and the other properties are unchecked.", "properties": {"barrier for holes": {"bar": "missed, with an error in a change of 0.63 eV, where 0.5 was allowed and predicting no change gives 1.03", "least_change_taken_as_resolved": "0.65 eV"}}, "failed": {"barrier for electrons": "an error in a change of 1.63 eV, against a bar of 0.50 and 1.60 for predicting no change"}}, "known_limit": "Against 12 measured cases on GaN and SiC, ten of this method's conduction edges were within about 0.8 eV, as often high as low. MgO's was about 3 eV too low, and that of an oxide of Al and Ti 1.5 eV too high. So a change in the barrier for electrons between insulators was no better than predicting none.", "caveats": ["By our own rule, a cell is partly crystallised if its cations' strongest Bragg peak is over half a perfect crystal's. Glassy ones have 0.15 to 0.4 of it, and some lie between.", "The hybrid's gaps of these glasses can miss those of real films by about 2 eV either way. Silica's is 9.9 eV against a measured 8.9 (Afanas'ev and Stesmans, 2000), and MgO's barriers on GaN are 2.3 eV for holes and 0.1 for electrons, against a measured 1.2 and 2.8 (Supardan and colleagues, 2019)."], "against_photoemission": "This very pair wasn't compared. In the check's Al₂O₃ on GaN, the insulator's conduction edge over the channel's valence edge is 0.13 eV above the median of 3 series of measurements (whose values span 0.8 eV), and the barrier for holes is within 0.1 eV of the median of 2 series of measurements (whose values span 0.8 eV). Nitrogen moves the valence edge, and this design may miss by another amount.", "percent_of_stacks_with_a_gap": 80.0, "channel_gap_ev": 3.154, "values": {"electron_barrier_ev": 1.801, "hole_barrier_ev": 0.646, "insulator_gap_ev": 5.6}, "standard_errors_of_sampling": {"electron_barrier_ev": 0.171, "hole_barrier_ev": 0.159, "insulator_gap_ev": 0.149}, "partly_crystallised_but_counted_with_the_rest": {"stacks": "0 of 10", "cells_of_the_glass": "0 of 6"}, "definitions": "The barrier for holes is the channel's valence edge less the insulator's, and that for electrons is the insulator's conduction edge less the channel's. By our own rule, the glass's valence edge passes over one filled level for every 20 anions, which in oxides usually puts it 0.2 to 0.7 eV under the highest, and with nitrogen can put it further. Its conduction edge passes over up to as many empty levels that are spread over fewer than ten atoms.", "run_times": ["r²SCAN and HSE06 on the channel's crystal in our DFT code (4 atoms): 11 s on 16 vCPUs (Intel Xeon).", "melt, quench and vibrations of the glass with PET-MAD, 6 runs (125 atoms): 2,098 to 2,444 s each on 4 vCPUs (AMD EPYC).", "r²SCAN relaxation of the glass in our DFT code, 6 runs (125 atoms): 81 to 798 s each on 16 vCPUs (AMD EPYC, Intel Xeon).", "levels of the glass in our DFT code, once with HSE06 and twice with dielectric-dependent PBE0, 6 runs (125 atoms): 201 to 594 s each on 16 vCPUs (AMD EPYC, Intel Xeon).", "melt and quench of the insulator on the channel with PET-MAD, 10 runs (311 atoms): 897 to 3,128 s each on 16 vCPUs (AMD EPYC, Intel Xeon).", "r²SCAN relaxation of the stack in our DFT code, 10 runs (401 atoms): 257 to 1,066 s each on 16 vCPUs (AMD EPYC, Intel Xeon)."]}